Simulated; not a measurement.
{"formula": "C13H11CuN3O2S", "space_group": "P-1", "property": "electric field gradients and quadrupole couplings", "method": {"name": "r²SCAN+rVV10", "program": "dft", "known_error": "In our tests on 74 crystals, none a known magnet or with a U, 83 quadrupole couplings lay typically 10% from the measured ones, but small ones can be far off, and in four salts with nearly degenerate d orbitals Fe's Mössbauer splittings were mostly 1.6 to 3 times too large."}, "notes": ["The gradients are for atoms at rest. Vzz is the tensor's principal value of largest size. A coupling is the size of eQVzz/h, for the isotope's tabulated quadrupole moment Q (Stone, IAEA, INDC(NDS)-0833, 2021). A site's number counts its element's sites in the structure's order.", "The gradients are those of the magnetic state, whose order, uneven filling of the orbitals or slight distortion can give a site a gradient or an asymmetry that the structure's symmetry forbids. Where it makes a site's atoms differ, the largest is given. An NQR line leaves out the hyperfine field of that order, which would split it.", "Our tests had no ²H, and no ¹⁴N in a molecule. Where water or a CH₃, NH₃ or NH₄ group turns, a measured coupling is an average, and can be far smaller.", "The remaining notes are on the crystal's structure and ground state.", "r²SCAN binds monovalent Cu in oxides too weakly against divalent Cu and the metal, by about 0.1 eV for each Cu atom in our test against measurement. So it makes Cu₂O unstable against CuO and Cu, though the real one is stable.", "Without a U, the gap in r²SCAN+rVV10 of a compound with moments on an open d shell can be several times too narrow.", "r²SCAN+rVV10 can choose the wrong magnetic order, or give one to a crystal that really has none."], "caution": "Some of these results are doubtful; see the notes after them.", "structure": {"cell": {"a": 8.072, "b": 9.283, "c": 9.251, "alpha": 68.74, "beta": 72.22, "gamma": 79.79}, "sites": [["Cu", "2i", 0.0819, 0.3415, 0.0488], ["C", "2i", 0.0466, 0.8611, 0.2397], ["C", "2i", 0.0858, 0.1677, 0.6154], ["C", "2i", 0.0835, 0.0166, 0.1532], ["C", "2i", 0.1236, 0.8935, 0.6584], ["C", "2i", 0.1449, 0.7424, 0.178], ["C", "2i", 0.1703, 0.0446, 0.5658], ["C", "2i", 0.2191, 0.0533, 0.0079], ["C", "2i", 0.2768, 0.7775, 0.0402], ["C", "2i", 0.3192, 0.9341, 0.9524], ["C", "2i", 0.3536, 0.3744, 0.2356], ["C", "2i", 0.3811, 0.2435, 0.8026], ["C", "2i", 0.4599, 0.9784, 0.815], ["C", "2i", 0.4915, 0.1326, 0.7415], ["O", "2i", 0.1177, 0.5324, 0.8617], ["O", "2i", 0.184, 0.5876, 0.535], ["N", "2i", 0.0008, 0.8635, 0.7965], ["N", "2i", 0.2486, 0.2049, 0.9324], ["N", "2i", 0.2623, 0.3809, 0.1557], ["H", "2i", 0.1168, 0.2859, 0.5442], ["H", "2i", 0.114, 0.6234, 0.245], ["H", "2i", 0.1565, 0.5499, 0.6527], ["H", "2i", 0.1847, 0.7953, 0.6196], ["H", "2i", 0.2286, 0.5687, 0.849], ["H", "2i", 0.2729, 0.0633, 0.455], ["H", "2i", 0.2731, 0.5142, 0.4986], ["H", "2i", 0.3537, 0.6861, -0.0035], ["H", "2i", 0.4031, 0.3658, 0.7469], ["H", "2i", 0.3994, 0.828, 0.3622], ["H", "2i", 0.4578, 0.1109, 0.2285], ["S", "2i", 0.4825, 0.3604, 0.3465]], "relaxed_in": "r²SCAN+rVV10", "starting_structure": "a measured one from the Crystallography Open Database"}, "values": {"sites": {"Cu": {"Vzz_1e21_V_per_m2": -14.9, "asymmetry": 0.07, "Vzz_axis": "towards a neighbouring N", "isotope": "63Cu", "quadrupole_coupling_size_MHz": 79.4, "highest_NQR_line_MHz": 39.7}, "C1": {"Vzz_1e21_V_per_m2": 2.87, "asymmetry": 0.16}, "C2": {"Vzz_1e21_V_per_m2": 4.17, "asymmetry": 0.14}, "C3": {"Vzz_1e21_V_per_m2": -2.31, "asymmetry": 0.84}, "C4": {"Vzz_1e21_V_per_m2": 3.41, "asymmetry": 0.8}, "C5": {"Vzz_1e21_V_per_m2": 3.25, "asymmetry": 0.36}, "C6": {"Vzz_1e21_V_per_m2": 2.87, "asymmetry": 0.16}, "C7": {"Vzz_1e21_V_per_m2": -2.26, "asymmetry": 0.86}, "C8": {"Vzz_1e21_V_per_m2": 2.94, "asymmetry": 0.4}, "C9": {"Vzz_1e21_V_per_m2": 2.85, "asymmetry": 0.13}, "C10": {"Vzz_1e21_V_per_m2": -3.2, "asymmetry": 0.02}, "C11": {"Vzz_1e21_V_per_m2": 3.39, "asymmetry": 0.78}, "C12": {"Vzz_1e21_V_per_m2": 3.78, "asymmetry": 0.15}, "C13": {"Vzz_1e21_V_per_m2": 3.02, "asymmetry": 0.15}, "O1": {"Vzz_1e21_V_per_m2": 10.1, "asymmetry": 0.37, "isotope": "17O", "quadrupole_coupling_size_MHz": 6.23, "highest_NQR_line_MHz": 1.82}, "O2": {"Vzz_1e21_V_per_m2": -14.1, "asymmetry": 0.88, "isotope": "17O", "quadrupole_coupling_size_MHz": 8.71, "highest_NQR_line_MHz": 2.35}, "N1": {"Vzz_1e21_V_per_m2": -5.65, "asymmetry": 0.01, "isotope": "14N", "quadrupole_coupling_size_MHz": 2.79, "highest_NQR_line_MHz": 2.1}, "N2": {"Vzz_1e21_V_per_m2": -5.93, "asymmetry": 0.06, "isotope": "14N", "quadrupole_coupling_size_MHz": 2.93, "highest_NQR_line_MHz": 2.24}, "N3": {"Vzz_1e21_V_per_m2": -3.89, "asymmetry": 0.07, "isotope": "14N", "quadrupole_coupling_size_MHz": 1.92, "highest_NQR_line_MHz": 1.47}, "H1": {"Vzz_1e21_V_per_m2": 2.81, "asymmetry": 0.05, "isotope": "2H", "quadrupole_coupling_size_MHz": 0.194, "highest_NQR_line_MHz": 0.148}, "H2": {"Vzz_1e21_V_per_m2": 2.81, "asymmetry": 0.06, "isotope": "2H", "quadrupole_coupling_size_MHz": 0.194, "highest_NQR_line_MHz": 0.148}, "H3": {"Vzz_1e21_V_per_m2": 3.46, "asymmetry": 0.13, "isotope": "2H", "quadrupole_coupling_size_MHz": 0.239, "highest_NQR_line_MHz": 0.187}, "H4": {"Vzz_1e21_V_per_m2": 2.7, "asymmetry": 0.09, "isotope": "2H", "quadrupole_coupling_size_MHz": 0.187, "highest_NQR_line_MHz": 0.144}, "H5": {"Vzz_1e21_V_per_m2": 4.08, "asymmetry": 0.02, "isotope": "2H", "quadrupole_coupling_size_MHz": 0.282, "highest_NQR_line_MHz": 0.213}, "H6": {"Vzz_1e21_V_per_m2": 2.95, "asymmetry": 0.06, "isotope": "2H", "quadrupole_coupling_size_MHz": 0.204, "highest_NQR_line_MHz": 0.156}, "H7": {"Vzz_1e21_V_per_m2": 4.11, "asymmetry": 0.11, "isotope": "2H", "quadrupole_coupling_size_MHz": 0.284, "highest_NQR_line_MHz": 0.22}, "H8": {"Vzz_1e21_V_per_m2": 2.82, "asymmetry": 0.06, "isotope": "2H", "quadrupole_coupling_size_MHz": 0.195, "highest_NQR_line_MHz": 0.149}, "H9": {"Vzz_1e21_V_per_m2": 2.69, "asymmetry": 0.07, "isotope": "2H", "quadrupole_coupling_size_MHz": 0.186, "highest_NQR_line_MHz": 0.143}, "H10": {"Vzz_1e21_V_per_m2": 2.84, "asymmetry": 0.07, "isotope": "2H", "quadrupole_coupling_size_MHz": 0.196, "highest_NQR_line_MHz": 0.15}, "H11": {"Vzz_1e21_V_per_m2": 2.84, "asymmetry": 0.07, "isotope": "2H", "quadrupole_coupling_size_MHz": 0.196, "highest_NQR_line_MHz": 0.15}, "S": {"Vzz_1e21_V_per_m2": 21.3, "asymmetry": 0.06, "isotope": "33S", "quadrupole_coupling_size_MHz": 35.8, "highest_NQR_line_MHz": 17.9}}}, "ground_state": {"method": "r²SCAN+rVV10", "program": "dft", "energy_above_hull_meV_per_atom": 207, "magnetic_order": "ferromagnetic", "kind_of_order_is_decided_in_this_method": false}, "notes_on_the_results": {"notes": ["By Löwdin's projections, Cu's d orbitals hold 9.28 electrons, and dxy + dx²−y² − (dxz + dyz)/2 − dz² is −0.57, with z along the axis of Vzz. These counts move charge from anions to cations, so they compare only between sites with like neighbours, and to about 0.03 electron. A positive imbalance makes Vzz more positive, but uneven p orbitals, which aren't counted, often outweigh it.", "Where the asymmetry is near 1, Vzz's sign and axis say little.", "The remaining notes are on the crystal's structure and ground state.", "Its volume ends 6% smaller than in the measured structure from which it began. The calculation leaves out thermal and zero-point expansion.", "The magnetic order is undecided, since the lowest states are too close to rank with confidence."]}, "run_times": {"this_property": ["r²SCAN+rVV10 single point with electric field gradients (62 atoms, 64 k-points, spin-polarised): 55 s on 16 vCPUs (AMD EPYC).", "r²SCAN+rVV10 single point (62 atoms, 64 k-points, spin-polarised): 2.8 min on 16 vCPUs (Intel Xeon).", "Together these used 59 vCPU-minutes."]}}